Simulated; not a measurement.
{"formula": "PaMo2O8", "space_group": "Cm", "property": "band gap", "method": {"name": "HSE06, without phonons or spin–orbit coupling", "program": "dft", "known_error": "In our one test on a magnet of a 4d or 5d metal HSE06's gap was about 2 eV wider than the measured one, and in 44 magnetic insulators of 3d metals it missed by 0.7 eV on average."}, "notes": ["The least direct gap is taken within one spin.", "Spin–orbit coupling, which is left out, may narrow this gap, as it does those of UO₃'s forms by 0.4 to 1.0 eV (Wei et al., 2025).", "Without it, HSE06's gaps for four of those are 0.3 to 1.3 eV wider than the measured ones.", "An atomic sphere holds only a third to three quarters of a 4d or 5d ion's spin.", "Coordinates of k are in the reciprocal axes of the conventional cell.", "The remaining notes are on the crystal's structure and ground state.", "Few compounds of Pa have been made, so a missing competing phase is likelier than usual.", "r²SCAN can choose the wrong magnetic order, or give one to a crystal that really has none."], "caution": "Some of these results are doubtful; see the notes after them.", "values": {"band_gap_eV": 1.64, "gap_type": "indirect", "valence_top_at": "zone-boundary point k = (1, 0, 0)", "conduction_bottom_at": "zone-boundary point k = (1, 0, −0.5)", "least_direct_gap_eV": 1.73, "least_direct_gap_at": "zone-boundary point k = (1, 0, −0.5)", "band_gap_with_spin_orbit_eV": null, "sizes_of_the_largest_moments_within_atomic_spheres_μB": {"Mo": 0.38}}, "structure": {"cell": {"a": 9.925, "b": 6.251, "c": 6.153, "beta": 95.75}, "sites": [["Pa", "2a", 0, 0, 0], ["Mo", "2a", 0.3546, 0, 0.3232], ["Mo", "2a", 0.632, 0, 0.6948], ["O", "2a", 0.1757, 0, 0.2825], ["O", "2a", 0.4109, 0, 0.6027], ["O", "2a", 0.6511, 0, 0.424], ["O", "2a", 0.8195, 0, 0.8074], ["O", "4b", 0.0974, 0.2399, 0.8362], ["O", "4b", 0.4115, 0.2344, 0.1976]], "relaxed_in": "r²SCAN", "starting_structure": "a calculated one from the Alexandria database"}, "ground_state": {"method": "r²SCAN", "program": "dft", "energy_above_hull_meV_per_atom": 92, "band_gap_eV": 0.57, "band_gap_with_spin_orbit_eV": 0.53, "magnetic_order": "ferromagnetic", "kind_of_order_is_decided_in_this_method": false}, "notes_on_the_results": {"notes": ["Both edges belong to the majority spin.", "HSE06 can hold up moments and open a false gap in a compound of a 4d or 5d metal that is really a metal, as many ruthenates and molybdates are.", "HSE06 with spin–orbit coupling isn't set up here for magnets. The change that the coupling makes in r²SCAN would leave a gap of 1.60 eV, but what it does to this partly filled shell there needn't hold in HSE06.", "The remaining notes are on the crystal's structure and ground state.", "The magnetic order is undecided, since the lowest states are too close to rank with confidence."]}, "run_times": {"this_property": ["HSE06 single point with band energies (11 atoms, 48 k-points, bands at 5 k-points, spin-polarised): 2.0 min on 16 vCPUs (AMD EPYC)."]}}